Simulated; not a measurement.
{"formula": "Li2AgGe", "space_group": "R-3m", "property": "plasma frequency and Fermi velocity", "method": {"name": "r²SCAN", "program": "The DFT code and BoltzTraP2 26.3.1", "known_error": "In our tests on 28 metals, its plasma frequencies missed the measured ones by 13% in the median and were mostly too high, most of all in the magnets Fe and FeSn, at 1.7 and 2.6 times the measured."}, "notes": ["BoltzTraP2 interpolated the bands from 264 irreducible k-points. The sums over the Fermi surface are at 300 K, without spin–orbit coupling. The plasma frequency is Drude's, unscreened. All electrons are taken to have one mean free path λ, which isn't calculated. Correlations that make electrons heavier are left out."], "caution": "The crystal's structure or ground state is in some doubt; see the notes after the results.", "structure": {"cell": {"a": 4.444, "c": 42.676}, "sites": [["Li", "6c", 0, 0, 0.0927], ["Li", "6c", 0, 0, 0.1542], ["Li", "6c", 0, 0, 0.3421], ["Li", "6c", 0, 0, 0.4034], ["Ag", "6c", 0, 0, 0.2805], ["Ag", "6c", 0, 0, 0.4649], ["Ge", "6c", 0, 0, 0.0297], ["Ge", "6c", 0, 0, 0.2166]], "relaxed_in": "r²SCAN", "starting_structure": "a measured one from the Crystallography Open Database"}, "values": {"plasma_frequency_eV": 4.48, "rms_fermi_velocity_1e5_m_per_s": 9.15, "resistivity_times_mean_free_path_1e-16_ohm_m2": 22.9, "lowest_plasma_frequency_eV": 2.39, "highest_plasma_frequency_eV": 5.22, "resistivity_times_mean_free_path_along_best_axis_1e-16_ohm_m2": 17.1, "resistivity_times_mean_free_path_along_worst_axis_1e-16_ohm_m2": 70.2}, "ground_state": {"method": "r²SCAN", "program": "dft", "energy_above_hull_meV_per_atom": 0, "magnetic_order": "none"}, "notes_on_the_results": {"notes": ["The plasma frequency is 5.22 eV in the ab plane and 2.39 along c, with a root mean square of 4.48. On their own k-mesh, these sums have 0.14 states per eV and atom at the Fermi level.", "The resistivity times λ is 17.1 × 10⁻¹⁶ Ω m² in the ab plane and 70.2 along c, with a harmonic mean of 22.9.", "The remaining notes are on the crystal's structure and ground state.", "Only estimates put some other structures of this formula higher, so one may still be lower. They rest partly on a stored DFT result in the DFT code's r²SCAN+rVV10, shifted by a fit to the scale of the DFT code's r²SCAN, and partly on a structure that a learned potential relaxed, and DFT didn't."]}, "run_times": {"this_property": ["r²SCAN single point with band energies, 5 runs (16 atoms, 196 k-points): from 9 s (bands at 48 k-points) to 34 s (bands at 320 k-points) on 16 vCPUs (AMD EPYC), summing to 92 s.", "BoltzTraP2, band interpolation and Boltzmann transport, 3 runs (16 atoms, 10 bands): from 6 s (48 irreducible k-points) to 8 s (264 irreducible k-points) on 4 vCPUs (Intel Xeon), summing to 20 s.", "Together these used 26 vCPU-minutes."]}}